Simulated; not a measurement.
{"property": "core-level binding energies and their shifts (XPS)", "surface": "bare Si(100), with buckled dimers (p(2×2))", "species": "H2S (hydrogen sulfide), after a reaction on the surface. It is split into SH (bonded to the surface's Si) and H (bonded to the surface's Si). Within the adsorbate 1 S–H bond opened.", "series": ["Core levels of the products of the adsorption of the hydrides of Si, P, S and Cl on bare Si(100), with buckled dimers (p(2×2)), changing the element", "Core levels of the products of the adsorption of the hydrides of group 16 on bare Si(100), with buckled dimers (p(2×2)), changing the element", "Core levels of the products of the adsorption of H2S and the thiols, RSH, on bare Si(100), with buckled dimers (p(2×2)), changing the group R", "Core levels of the products of the adsorption of H2S on the bare (100) faces of group IV, changing the crystal", "Core levels of the products of the adsorption of H2S on Si(100), changing how the surface is ended"], "slab": "The slab was cut from the bulk crystal, with 7 atomic layers and an H-capped back. The lowest 2 layers and their H are held. Here its cell has 56 Si, 18 H and S in all, on 1.18 nm², which makes 0.85 of the added species per nm². The p(2×2) buckling stands in for the real face's closely related c(4×2).", "definition": "A binding energy is the energy that takes one electron out of that atom's core shell, with the other electrons relaxed and the nuclei held, as in the main line of an X-ray photoelectron spectrum (XPS). It counts from the clean face's vacuum level, with the substrate's own lines held where they are on the clean face, as spectra are aligned in practice. A measured spectrum counts from the sample's Fermi level, and so lies several eV lower, so it's the distances between the lines here, the substrate's included, that compare with one. A shift is this line less the other, so that a positive one is a higher binding energy. Its initial-state part is the change in the depth of the shell's Kohn–Sham level without a hole, and its final-state part is the rest, which is negative where the hole is better screened. Satellites, multiplets and vibrations are left out.", "method": "Plane-wave PAW DFT in VASP 6.6.1, in r²SCAN, HSE06 and PBEsol, all on that one structure, with a cutoff of 450 eV, real-space projectors, Gaussian smearing of 0.05 eV, a shifted 2×2 mesh, and the Coulomb kernel cut off across the vacuum. The PAW files are Si_GW, H and S_GW. Each energy is the difference of two self-consistent total energies, with and without the hole (ΔSCF). The hole is spherical and has no spin, and the rest of the core is frozen. The runs have no spin. The electron leaves the slab. Our own classical correction turns the thin slab, with a hole in every cell, into a thick solid with one hole. It treats the hole as a charge in a layered dielectric (after Komsa and Pasquarello, Phys. Rev. Lett. 110, 095505, 2013), whose permittivity is the slab's own answer to a field in r²SCAN. With a hole the bands' fillings are held, with few or no empty bands, so VASP's warnings of too few bands and of their order are expected. The energy is minimised until a step gains under 3 meV, or for at most 16 steps (twice, if those still gain over 30), in PBEsol from the ground state's orbitals, and then in each other functional from the last one's. That aims at the state which grows out of the ground state, though where the hole pulls an empty level down, electrons can drift into it. HSE06 took one point of that mesh, plus r²SCAN's change from there to the whole mesh. Charges are Bader's, from critic2, and count the hole's own. They're only a rough guide to a shift, since a hole makes its atom's basin swell, and the border between two atoms of one element moves easily. So a species' gain of Bader electrons overstates what the hole draws from the slab, most of all where its atom is bonded to the surface. A bond here is a distance within about 0.4 Å of the sum of two covalent radii.", "scale": "The calculation gives only differences, so each functional is made to match one measured line of each element, which no shift depends on: S 2p3/2 at 170.2 eV in H2S gas (as given by Jolly, 1980); Si 2p3/2 at 107.1 eV in SiH4 gas (our estimate from the 107.3 eV that Ozaki et al., 2016 give for Si 2p, which we take for the doublet's centre).", "known_errors": "Our lab check was on bare and ended faces of Si, Ge, diamond and SiC, small organic molecules on Si and Ge, and bare III–V faces. r²SCAN missed 31 measured shifts between two lines of one element in one sample by 0.12 eV on average, or 25% of their mean size (HSE06 by 0.12 eV and PBEsol by 0.14 eV), and by 0.6 at most, and had the right sign in 24 of the 25 of 0.2 eV or more. It missed 6 distances between lines of unlike elements by 0.17 eV on average, or 0.06% (HSE06 by 0.16 eV and PBEsol by 0.24 eV), and by 0.3 at most. In a change of those from one species or surface to another it missed by 0.23 eV, or 25% of the changes' mean size. That met our own marks. It had no case like this one, with such a species on this sort of substrate, so these values' errors may be larger. On the molecules by which we chose the PAW files, r²SCAN's shifts differed on average from those of all-electron PySCF, whose whole core relaxes, by 0.29 eV for S (6%; 6 molecules; 0.05 eV in the final-state part alone) and 0.18 eV for Si (7%; 6 molecules; 0.11 eV in the final-state part alone). In tests on a few insulators and semiconductors, a line moved by 0.03 eV on average and 0.16 at most with the holes twice as far apart, at the same coverage (21 holes, in PBEsol); by 0.03 eV on average and 0.10 at most with a thicker slab (9 holes, in PBEsol); by 0.01 eV on average and 0.08 at most with a finer k-mesh (15 holes, in PBEsol); by 0.03 eV on average and 0.13 at most with a cutoff of 600 eV and exact projectors (9 holes, in r²SCAN). No shift of a surface species from a free molecule was checked against measurements, and such a one also has the error of the face's vacuum level. The lines are for this coverage, and include the field of the species in the other cells. In three PBEsol tests outside metals, a quarter of the coverage moved a line by 0.14 to 0.37 eV, or 14 to 27% of the species' change to the vacuum level. A line also depends on its structure: bonds 0.02 Å shorter moved one molecule's Hf 4f by 0.22 eV.", "substrate": {"about": "Its own lines are of a hole on one atom near the clean slab's middle, which is only 4 Å under its outermost atoms, moved by their initial-state shifts to the mean of that element's atoms there.", "binding_energy_eV": {"Si 2p3/2": {"r²SCAN": 104.24, "HSE06": 104.29, "PBEsol": 104.34}}, "standard_deviation_of_those_atoms'_levels_in_r²SCAN_eV": {"Si": 0.17}, "electronic_permittivity_in_the_slab's_middle_in_r²SCAN": 12.9, "change_of_the_vacuum_level_from_the_clean_face's_in_r²SCAN_eV": 0.06}, "lines": [{"line": "S 2p3/2", "atom": "S1", "which_is": "S in SH, bonded to H, and to Si of the surface", "atoms_like_it_with_itself": 1, "bond_lengths_ang": {"H": [1.35], "surface Si": [2.16]}, "height_over_the_clean_face's_outermost_heavy_atom_ang": 1.8, "binding_energy_eV": {"r²SCAN": 167.16, "HSE06": 167.12, "PBEsol": 167.14}, "shifts": [{"from": "free H2S's S bonded to 2 H", "eV": {"r²SCAN": -3.04, "HSE06": -3.08, "PBEsol": -3.06}, "initial-state_part_in_r²SCAN_eV": -0.01, "final-state_part_in_r²SCAN_eV": -3.03}], "in_r²SCAN": {"bader_charge_without_and_with_the_hole_e": [-0.6, -0.39], "species'_gain_of_bader_electrons_with_the_hole": 0.34, "correction_for_the_hole's_images_already_included_eV": 2.56}}, {"line": "Si 2p3/2", "atom": "Si2", "which_is": "surface Si bonded to 3 Si, and to S of the species", "atoms_like_it_with_itself": 1, "bond_lengths_ang": {"Si": [2.36, 2.37, 2.44], "species S": [2.16]}, "height_over_the_clean_face's_outermost_heavy_atom_ang": -0.2, "binding_energy_eV": {"r²SCAN": 104.56, "HSE06": 104.59, "PBEsol": 104.64}, "shifts": [{"from": "the substrate's own line", "eV": {"r²SCAN": 0.31, "HSE06": 0.3, "PBEsol": 0.3}, "initial-state_part_in_r²SCAN_eV": 0.21, "final-state_part_in_r²SCAN_eV": 0.1}], "in_r²SCAN": {"bader_charge_without_and_with_the_hole_e": [0.62, -0.68], "correction_for_the_hole's_images_already_included_eV": 2.32}}, {"line": "Si 2p3/2", "atom": "Si3", "which_is": "surface Si bonded to H and 3 Si", "atoms_like_it_with_itself": 1, "bond_lengths_ang": {"H": [1.49], "Si": [2.35, 2.35, 2.38]}, "height_over_the_clean_face's_outermost_heavy_atom_ang": -0.3, "binding_energy_eV": {"r²SCAN": 104.6, "HSE06": 104.69, "PBEsol": 104.63}, "shifts": [{"from": "the substrate's own line", "eV": {"r²SCAN": 0.36, "HSE06": 0.39, "PBEsol": 0.29}, "initial-state_part_in_r²SCAN_eV": 0.16, "final-state_part_in_r²SCAN_eV": 0.2}], "in_r²SCAN": {"bader_charge_without_and_with_the_hole_e": [0.73, -0.71], "correction_for_the_hole's_images_already_included_eV": 2.29}}], "agreement_of_the_functionals": {"shifts_whose_sign_they_agree_on": 3, "shifts_whose_sign_they_disagree_on": 0, "their_mean_span": "0.05 eV, or 4% of the shifts' mean size"}, "clean_face's_top_atoms'_binding_energies_in_r²SCAN_eV": ["Si bonded to 3 Si, 0.0 Å deep: 103.74", "Si bonded to 4 Si, 1.5 Å deep: 104.27", "Si bonded to 3 Si, 0.7 Å deep: 104.46"], "structure": {"about": "In Å, with z along the outward normal. The atoms with lines are numbered, and the rest of the species and the slab's nearest atoms follow.", "cell_ang": [[10.872, 0.0, 0.0], [0.0, 10.872, 0.0], [0.0, 0.0, 21.0]], "atoms": ["S1 0.00 0.00 0.00", "Si2 0.57 -0.52 -2.02", "Si3 -2.19 -3.20 -2.07", "H -0.88 0.96 -0.36", "H -2.47 -2.99 -0.63", "Si -3.99 -4.11 -3.29", "Si -1.25 -1.39 -3.24", "Si 1.50 1.29 -3.22", "Si -0.52 -4.85 -2.48", "Si 2.29 -2.24 -1.76", "Si -3.12 -7.71 -1.80", "Si 0.00 -2.73 -4.71", "Si 2.73 0.01 -4.74", "Si -2.68 -5.42 -4.78"]}, "run_times": ["the ground state of a slab in VASP, in PBEsol and then r²SCAN, with its answer to a field (75 atoms): 371 s on 16 vCPUs (AMD EPYC).", "the ground state of a slab in VASP, in PBEsol and then r²SCAN and then HSE06 (75 atoms): 434 s on 16 vCPUs (Intel Xeon).", "a core hole of a slab in VASP, in PBEsol and then r²SCAN, 3 runs (75 atoms): 205 to 289 s each on 16 vCPUs (AMD EPYC).", "a core hole of a slab in VASP, in PBEsol and then r²SCAN and then HSE06, 3 runs (75 atoms): 218 to 264 s each on 16 vCPUs (AMD EPYC, Intel Xeon)."]}